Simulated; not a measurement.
{"formula": "PdBe5", "space_group": "F-43m", "property": "orbital make-up of the electronic states", "method": {"name": "r²SCAN, with Löwdin's projections of the states", "program": "our DFT code", "known_error": "In our tests on 61 crystals, our DFT code and VASP agreed within 0.05 eV on a centre and 1 point on a share nine times in ten, but another choice of orbitals often changes a share by 10 to 60% of itself, and typically moves a centre by 0.1 eV, or by 0.3 for an early metal's d and 0.7 for a metal's p."}, "notes": ["Our DFT code projects the states on free atoms' orbitals, made orthogonal by Löwdin's method, and our own script averages over energy, so counts and shares are approximate.", "A shell's centre is the mean energy of the middle 80% of its filled states, over all its element's atoms, and its marks are the means around their 10% and 90% points. Its count includes its share of the bonds, so a formally empty shell has one too.", "Energies are from the Fermi level, and states are counted down to −12 eV. A shell may have gaps between its marks, so its centre is a mean and needn't be a level. Weight in a distant band can pull a mark far out, and the centre too.", "Densities of states are of both spins, and are converged to about 5%, except beside narrow peaks and in dips. Those at the Fermi level are averaged over about 0.1 eV, so beside a steep edge they take in its tail."], "caution": "Some of these results are doubtful; see the notes after them.", "values": {"filled_shells": {"Pd 4d": {"electrons_per_atom": 9.0, "centre_eV": -4.58, "lower_mark_eV": -6.4, "upper_mark_eV": -2.6}}, "states_at_the_fermi_level_per_eV_per_atom": 0.15, "mean_states_per_eV_per_atom_in_ranges_from_the_fermi_level": {"−1.5 to 0 eV": 0.17, "−0.3 to 0 eV": 0.13, "0 to 0.3 eV": 0.13, "0 to 1.5 eV": 0.13}, "shares_at_the_fermi_level_percent": {"Pd 4d": 25, "the rest": 75}, "states_at_the_fermi_level_per_eV_per_atom_of_its_element": {"Pd 4d": 0.23}}, "structure": {"cell": {"a": 5.975}, "sites": [["Pd", "4a", 0, 0, 0], ["Be", "4c", 0.25, 0.25, 0.25], ["Be", "16e", 0.6248, 0.6248, 0.6248]], "relaxed_in": "r²SCAN", "starting_structure": "a calculated one from the Materials Project"}, "ground_state": {"method": "r²SCAN", "program": "our DFT code", "energy_above_hull_meV_per_atom": 0, "magnetic_order": "none"}, "notes_on_the_results": {"notes": ["Within 1.5 eV of the Fermi level the density of states, per eV and atom and averaged over about 0.1 eV, is highest (0.38) at the lower end of that range. Within 1.5 eV of the Fermi level it is lowest (0.080) at −0.35 eV.", "The rest of the states lies in shells that aren't named, such as most elements' outer s, or in no orbital, as between the atoms. At the Fermi level it is so large that the named shells are a poor description. Most metals' empty p shells aren't projected on, so their neighbours' counts and shares take in part of that weight."]}, "run_times": {"this_property": ["Our DFT code, r²SCAN single point with density of states (6 atoms, 10×10×10 k-mesh, 19×19×19 k-mesh for the density of states): 12 s on 4 vCPUs (AMD EPYC)."]}}